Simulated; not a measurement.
{"material": "amorphous SiO₂/largely crystalline HfO₂ with an oxide layer of 75% Tc and 25% Ge", "family": "dipole layers between amorphous silica and largely crystalline hafnia", "design": {"dopant": "Ge", "codopant": "Tc", "share": 75}, "added_cations_1e14_per_cm2": {"Ge": 1.81, "Tc": 5.44}, "method": "Learned potentials made this structure. NEP89 quenched the two films, and PET-MAD relaxed them, and then, with every mass set to 25 u, melted the middle of the stack at 5000 K, held it at 3200 K for 4.5 ps, cooled it to 1400 K in 9 ps and then to 100 K, and relaxed it. r²SCAN at 500 eV (PAW, Γ point, dipole correction) then relaxed it for up to 12 steps, towards 0.12 eV/Å. Atoms tagged 0 stayed where the potentials put them, and those tagged 2 moved as one body. The undoped stacks' and crystalline oxides' values were calculated beforehand in the DFT code, with the same PAW files. A threshold shift is the vacuum step of a blank, which is the same stack with a layer of HfO₂, less this stack's. In trials with Tc alone, no chain of bonds joined the silica to the hafnia in 8 of 11 cells. The shift of such a cell is that of two separate faces with the oxide between them, and not of a bonded gate stack.", "check_against_measurements": "This method missed its check: for six elements, differences between mean shifts were 0.32 V off, where 0.25 was allowed and predicting no change gives 0.44. That supports a large change's direction, and not its size. The other quantities are unchecked. No measured shift was compared for Ge. No measured shift was compared for Tc.", "limits": "There is no silicon channel, gate metal or fixed charge, and the layer was put at the interface by hand. The potentials have no explicit long-range electrostatics. PET-MAD's energies favour large dipoles more than r²SCAN's do, so it probably exaggerates differences between layers. The slab's free faces can set its gap. The melt's height is fixed by an assumed volume for each oxide, which the added thickness mostly repeats.", "note": "This is one small glass. Its step scatters from glass to glass by 0.6 to 1.2 V, depending on the layer, so only the mean of many is a prediction. A state's shares are as the DFT code divides it among the atoms, and another division would give other shares.", "zero_of_the_shifts": "The blank only adds HfO₂ to HfO₂, which should shift nothing, yet its vacuum step lies 0.26 ± 0.05 V from that of the stack with no layer, for an unknown cause. So the zero of these shifts is unsure by about that much, and those from the blank were mostly more negative than the measured ones.", "left_out_of_the_mean_because": "the gap was under 0.2 eV", "r2SCAN": {"vacuum_step_hafnia_less_silica_eV": -2.752, "slab_gap_eV": 0.042, "highest_filled_state_shares": {"Si": 0.0, "O": 0.94, "Hf": 0.0, "Tc": 0.01, "Ge": 0.06}, "lowest_empty_state_shares": {"Si": 0.0, "O": 0.45, "Hf": 0.04, "Tc": 0.51, "Ge": 0.0}, "threshold_shift_V": 1.901, "largest_force_left_eV_per_angstrom": 0.61, "dopants": {"Ge": {"effective_coordination_number": 3.8, "oxygen_bond_angstrom": 1.755, "share_of_its_oxygens_on_Si": 0.0, "share_of_its_oxygens_on_Hf": 0.14}, "Tc": {"effective_coordination_number": 4.0, "oxygen_bond_angstrom": 1.736, "share_of_its_oxygens_on_Si": 0.0, "share_of_its_oxygens_on_Hf": 0.44}}, "Si_O_Si_bridges": 48, "oxygens_on_one_Si": 0, "O_O_bonds": 0}, "structure_from_the_learned_potentials": {"cell_angstrom": [10.5, 10.5, 32.0], "elements": "Si O Si O O O O O O Si O O O O Si Si O Si O Si O O O O Si O Si Si O O Si O O Si Si Si O O O Si O Si O O O Si Si Si Si O O O O O O O O O O O Si Si O O Si O O Si O O O O O O O Hf Hf O O Hf O O O Hf O O Hf O Hf O O Hf O Hf O O Hf Hf O O Hf O O Hf O O O O Hf Hf Hf O O O O O Hf O Hf O O O O O O O O Hf Hf O O O Hf Hf Hf O O O O O O Hf Hf O O O O O Tc Ge Tc Tc Ge O O O O O O O O O O O O O O Tc Tc O O Tc O O O O O", "tags": "000101000011010100011110011110011111011001010010000110010001110111100011112121111121212121212111112212112121222211122122222112111221221212221222111111111111111111111111111111111", "positions_angstrom": [[9.522, 5.212, 6.636], [1.116, 10.161, 7.846], [8.882, 2.516, 6.629], [1.509, 9.85, 11.88], [2.77, 6.05, 5.803], [8.212, 2.927, 12.614], [8.828, 3.955, 5.852], [6.67, 3.954, 9.202], [2.35, 8.626, 5.921], [1.227, 9.735, 6.256], [0.416, 7.508, 12.669], [9.139, 5.494, 12.708], [7.623, 1.512, 6.362], [4.595, 8.312, 10.262], [9.323, 7.994, 6.575], [3.388, 4.422, 9.388], [2.025, 3.406, 5.541], [4.542, 7.228, 9.086], [2.175, 1.933, 7.592], [2.666, 0.376, 11.365], [8.603, 1.175, 10.722], [0.771, 1.87, 9.744], [2.353, 1.9, 11.798], [5.944, 7.46, 8.268], [6.15, 8.318, 6.888], [4.058, 10.291, 11.941], [9.411, 7.037, 12.235], [10.272, 8.012, 9.64], [2.788, 0.302, 9.733], [8.635, 5.38, 8.003], [1.447, 2.0, 6.134], [7.392, 9.354, 10.679], [6.208, 2.064, 11.116], [7.226, 9.186, 12.296], [9.239, 4.035, 11.97], [1.341, 2.863, 10.945], [1.71, 0.561, 5.413], [4.272, 3.107, 9.678], [5.78, 8.521, 12.623], [3.375, 7.465, 6.372], [9.518, 6.581, 5.793], [7.56, 1.614, 11.898], [7.717, 8.217, 6.468], [4.247, 5.763, 9.722], [3.365, 7.484, 7.997], [2.111, 4.739, 6.517], [1.579, 8.222, 11.792], [8.258, 4.146, 8.978], [6.875, 0.624, 7.528], [3.033, 4.495, 7.812], [9.944, 7.774, 8.082], [7.332, 0.263, 12.825], [0.228, 3.404, 11.981], [5.924, 9.937, 6.98], [8.842, 2.826, 8.227], [9.921, 9.56, 9.971], [4.935, 7.755, 5.916], [0.576, 4.932, 7.015], [10.242, 9.147, 5.887], [1.289, 7.804, 10.213], [8.493, 10.28, 9.919], [5.8, 2.656, 9.661], [5.98, 1.523, 8.52], [9.334, 7.084, 10.599], [4.392, 8.698, 11.813], [8.919, 4.297, 10.415], [1.513, 5.548, 19.063], [1.67, 0.915, 8.744], [10.326, 1.927, 6.257], [8.086, 10.448, 8.373], [2.055, 4.172, 10.283], [3.085, 7.835, 12.287], [6.29, 5.987, 17.206], [10.115, 9.708, 16.688], [1.356, 4.713, 26.582], [10.04, 8.038, 22.448], [8.361, 6.158, 25.052], [8.482, 5.569, 19.033], [6.719, 6.388, 20.988], [1.259, 5.313, 21.257], [2.612, 1.705, 20.841], [1.317, 1.254, 22.961], [6.604, 2.322, 24.576], [10.16, 2.671, 22.473], [1.349, 2.269, 26.519], [2.699, 8.144, 18.192], [3.105, 3.565, 26.158], [3.14, 4.451, 21.088], [6.606, 3.572, 26.162], [10.198, 1.382, 20.943], [4.859, 9.963, 26.579], [3.007, 2.76, 22.4], [10.103, 7.565, 24.561], [5.088, 5.057, 21.101], [5.235, 3.873, 18.766], [8.409, 3.859, 22.749], [6.31, 2.147, 19.312], [3.04, 7.928, 22.484], [6.609, 10.292, 24.765], [8.362, 9.97, 26.576], [6.833, 2.64, 22.547], [3.109, 5.036, 24.767], [3.439, 5.688, 17.311], [6.592, 7.789, 22.44], [10.106, 10.291, 24.755], [1.331, 3.837, 22.762], [3.104, 2.315, 24.571], [3.267, 9.573, 21.0], [4.859, 0.906, 25.056], [10.109, 8.819, 26.145], [1.357, 0.903, 25.044], [10.098, 2.319, 24.565], [10.187, 9.4, 20.946], [6.8, 3.771, 20.744], [8.983, 6.397, 16.403], [8.357, 2.277, 26.528], [4.859, 6.154, 25.055], [2.461, 7.063, 20.725], [3.11, 8.817, 26.149], [6.619, 7.57, 24.57], [3.112, 7.563, 24.566], [3.111, 10.288, 24.758], [4.853, 4.715, 26.587], [1.412, 6.499, 22.943], [8.346, 6.519, 22.945], [1.358, 7.522, 26.514], [6.58, 1.137, 21.202], [1.374, 0.139, 21.179], [8.489, 5.291, 21.228], [8.369, 7.526, 26.527], [6.608, 5.042, 24.773], [10.063, 6.615, 21.064], [8.357, 0.91, 25.05], [1.358, 6.149, 25.048], [8.561, 0.211, 20.841], [4.852, 2.272, 26.532], [4.983, 3.511, 22.541], [4.864, 7.523, 26.525], [8.358, 4.72, 26.583], [10.108, 5.036, 24.762], [4.782, 6.332, 22.748], [6.614, 8.82, 26.155], [10.104, 3.566, 26.154], [1.36, 9.963, 26.569], [4.516, 6.372, 19.527], [2.663, 0.276, 16.156], [4.455, 4.168, 12.983], [0.061, 7.723, 18.446], [6.317, 0.988, 15.689], [4.918, 4.777, 17.32], [4.908, 10.368, 21.245], [8.008, 5.454, 17.376], [4.312, 3.331, 14.387], [2.676, 2.88, 14.972], [6.31, 9.822, 15.567], [8.58, 9.589, 18.979], [4.864, 8.898, 22.764], [1.399, 9.08, 22.676], [5.135, 3.874, 15.878], [5.947, 1.437, 17.346], [8.099, 3.846, 16.914], [1.015, 10.335, 18.988], [8.45, 1.26, 22.87], [8.347, 8.132, 12.831], [6.105, 9.209, 20.706], [7.858, 1.527, 15.361], [0.709, 2.081, 16.896], [1.647, 1.514, 15.616], [2.879, 6.635, 18.865], [8.101, 1.547, 19.301], [10.137, 4.091, 20.916], [10.208, 9.361, 18.326], [4.734, 0.771, 19.714], [0.639, 0.943, 14.399], [8.17, 9.043, 22.306], [5.148, 1.657, 14.502], [4.631, 0.926, 22.717]]}, "structure_after_r2SCAN": {"cell_angstrom": [10.5, 10.5, 32.0], "elements": "Si O Si O O O O O O Si O O O O Si Si O Si O Si O O O O Si O Si Si O O Si O O Si Si Si O O O Si O Si O O O Si Si Si Si O O O O O O O O O O O Si Si O O Si O O Si O O O O O O O Hf Hf O O Hf O O O Hf O O Hf O Hf O O Hf O Hf O O Hf Hf O O Hf O O Hf O O O O Hf Hf Hf O O O O O Hf O Hf O O O O O O O O Hf Hf O O O Hf Hf Hf O O O O O O Hf Hf O O O O O Tc Ge Tc Tc Ge O O O O O O O O O O O O O O Tc Tc O O Tc O O O O O", "tags": "000101000011010100011110011110011111011001010010000110010001110111100011112121111121212121212111112212112121222211122122222112111221221212221222111111111111111111111111111111111", "positions_angstrom": [[9.522, 5.212, 6.636], [1.116, 10.161, 7.846], [8.882, 2.516, 6.629], [1.508, 9.874, 11.894], [2.77, 6.05, 5.803], [8.209, 2.942, 12.61], [8.828, 3.955, 5.852], [6.67, 3.954, 9.202], [2.35, 8.626, 5.921], [1.227, 9.735, 6.256], [0.411, 7.535, 12.677], [9.149, 5.511, 12.705], [7.623, 1.512, 6.362], [4.58, 8.319, 10.263], [9.323, 7.994, 6.575], [3.393, 4.425, 9.385], [2.025, 3.406, 5.541], [4.542, 7.228, 9.086], [2.175, 1.933, 7.592], [2.668, 0.393, 11.363], [8.609, 1.186, 10.716], [0.766, 1.864, 9.748], [2.355, 1.921, 11.8], [5.944, 7.46, 8.268], [6.15, 8.318, 6.888], [4.059, 10.308, 11.945], [9.409, 7.057, 12.225], [10.276, 8.023, 9.635], [2.79, 0.312, 9.738], [8.635, 5.38, 8.003], [1.447, 2.0, 6.134], [7.39, 9.372, 10.68], [6.207, 2.071, 11.112], [7.223, 9.209, 12.29], [9.239, 4.048, 11.964], [1.335, 2.871, 10.929], [1.71, 0.561, 5.413], [4.263, 3.095, 9.652], [5.78, 8.541, 12.627], [3.375, 7.465, 6.372], [9.518, 6.581, 5.793], [7.564, 1.629, 11.88], [7.717, 8.217, 6.468], [4.25, 5.765, 9.717], [3.365, 7.484, 7.997], [2.111, 4.739, 6.517], [1.578, 8.246, 11.794], [8.258, 4.146, 8.978], [6.875, 0.624, 7.528], [3.033, 4.495, 7.812], [9.944, 7.774, 8.082], [7.326, 0.287, 12.826], [0.23, 3.417, 11.977], [5.924, 9.937, 6.98], [8.842, 2.826, 8.227], [9.926, 9.569, 9.98], [4.935, 7.755, 5.916], [0.576, 4.932, 7.015], [10.242, 9.147, 5.887], [1.292, 7.82, 10.223], [8.499, 10.289, 9.914], [5.794, 2.661, 9.651], [5.98, 1.523, 8.52], [9.337, 7.098, 10.597], [4.392, 8.715, 11.808], [8.922, 4.305, 10.414], [1.05, 6.548, 18.94], [1.67, 0.915, 8.744], [10.326, 1.927, 6.257], [8.086, 10.448, 8.373], [2.048, 4.176, 10.271], [3.082, 7.864, 12.31], [5.874, 6.961, 16.816], [9.872, 10.657, 16.624], [0.771, 5.807, 26.507], [9.442, 9.083, 22.354], [7.776, 7.252, 24.977], [7.78, 6.607, 18.968], [6.066, 7.453, 21.025], [0.733, 6.343, 21.182], [2.39, 2.45, 20.908], [0.748, 2.333, 22.88], [6.019, 3.416, 24.501], [9.539, 3.762, 22.384], [0.764, 3.363, 26.445], [2.357, 8.929, 18.139], [2.52, 4.659, 26.084], [2.569, 5.278, 20.959], [6.021, 4.666, 26.088], [9.707, 2.449, 20.878], [4.274, 11.057, 26.504], [2.456, 3.754, 22.38], [9.518, 8.659, 24.486], [4.401, 6.147, 21.229], [4.898, 4.646, 18.022], [7.719, 4.917, 22.551], [5.81, 3.2, 19.115], [2.497, 8.925, 22.389], [6.024, 11.386, 24.691], [7.777, 11.064, 26.502], [6.165, 3.644, 22.411], [2.524, 6.13, 24.692], [3.018, 6.508, 17.001], [5.982, 8.953, 22.376], [9.52, 11.385, 24.68], [0.765, 4.871, 22.656], [2.519, 3.409, 24.496], [2.677, 10.476, 20.844], [4.274, 2.0, 24.982], [9.524, 9.913, 26.07], [0.772, 1.997, 24.969], [9.512, 3.413, 24.49], [9.599, 10.451, 20.86], [5.922, 4.805, 20.612], [8.632, 7.435, 16.427], [7.772, 3.371, 26.453], [4.274, 7.248, 24.98], [2.255, 7.83, 20.671], [2.525, 9.911, 26.074], [6.034, 8.664, 24.495], [2.527, 8.657, 24.491], [2.526, 11.382, 24.683], [4.268, 5.809, 26.512], [0.834, 7.543, 22.844], [7.804, 7.635, 22.855], [0.773, 8.616, 26.439], [6.019, 2.153, 21.033], [0.803, 1.135, 21.15], [7.894, 6.407, 21.126], [7.783, 8.62, 26.452], [6.023, 6.136, 24.698], [9.514, 7.671, 20.971], [7.772, 2.004, 24.975], [0.773, 7.243, 24.973], [8.022, 1.329, 20.718], [4.267, 3.366, 26.458], [4.367, 4.625, 22.66], [4.279, 8.617, 26.45], [7.773, 5.814, 26.509], [9.522, 6.13, 24.688], [4.152, 7.425, 22.797], [6.029, 9.914, 26.08], [9.519, 4.66, 26.08], [0.775, 11.057, 26.494], [4.136, 7.008, 19.273], [2.822, 1.034, 15.989], [4.48, 4.398, 12.29], [-0.454, 8.766, 18.501], [6.169, 1.546, 15.653], [4.565, 5.669, 16.696], [4.177, 11.478, 21.05], [7.555, 6.468, 17.248], [4.286, 3.942, 13.874], [2.693, 3.519, 14.563], [5.854, 10.4, 15.638], [8.164, 10.839, 18.804], [4.237, 9.992, 22.713], [0.835, 10.098, 22.563], [4.862, 5.138, 15.094], [5.75, 2.208, 17.217], [7.771, 4.872, 16.795], [0.63, 11.35, 18.987], [7.868, 2.355, 22.765], [8.343, 8.147, 12.832], [5.38, 10.248, 20.616], [7.802, 1.787, 15.428], [0.934, 2.933, 16.712], [1.74, 2.206, 15.417], [2.548, 7.343, 18.596], [7.641, 2.805, 19.29], [9.551, 5.178, 20.847], [9.81, 10.411, 18.276], [4.258, 1.736, 19.466], [0.624, 1.513, 14.372], [7.566, 10.149, 22.167], [5.24, 2.41, 14.381], [4.163, 1.999, 22.622]]}, "run_times": ["melt and quench of 2 cells with the learned potential PET-MAD, 64 runs (177 atoms): 2,318 to 9,558 s each on 4 vCPUs (AMD EPYC, Intel Xeon).", "r²SCAN relaxation, 124 runs (177 atoms): 171 to 2,116 s each on 16 vCPUs (AMD EPYC, Intel Xeon).", "HSE06 single point, 3 runs (177 atoms): 938 to 993 s each on 16 vCPUs (AMD EPYC)."]}